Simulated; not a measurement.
{"formula": "SrYAgTe3", "space_group": "Cmcm", "property": "relaxed structure and formation energy", "method": {"name": "r²SCAN+rVV10", "program": "dft", "known_error": "On compounds with a large volume per atom in our tests, it missed measured formation enthalpies by 0.06 eV per atom and volumes by 1.7% on average. Its competing phases and elements may have used any of our builds. Put on one zero, their energies agreed within 0.13 meV per atom in nine of ten, but about one magnetic run in fifty ended in another state."}, "notes": ["The values with spin–orbit coupling rest on a further run, with no atom moved. All the others leave it out.", "The hull is built from a list of measured and predicted phases of these elements, in the same method. Most of those were relaxed by a learned potential and then loosely by DFT, which in a few left the potential's cell as it was.", "In our tests the cohesive energies of 22 transition metals missed by 0.4 eV per atom on average, and a compound carries its elements' errors in proportion.", "A label such as Te1 counts that element's sites, in the structure's order.", "r²SCAN+rVV10 puts Cu's and Ag's filled d levels too high, so such a compound's gap is typically 0.6 to 1.1 eV too narrow, and can close.", "With spin–orbit coupling a gap in r²SCAN+rVV10 is usually too narrow, so it needn't be nearer the real one than the gap without."], "caution": "Some of these results are doubtful; see the notes after them.", "structure": {"cell": {"a": 4.409, "b": 14.651, "c": 11.358}, "sites": [["Ag", "4c", 0, 0.4717, 0.25], ["Sr", "4c", 0, 0.7599, 0.25], ["Y", "4a", 0, 0, 0], ["Te", "4c", 0, 0.0892, 0.25], ["Te", "8f", 0, 0.3571, 0.0556]], "relaxed_in": "r²SCAN+rVV10", "before_relaxation": {"source": "a calculated one, made by putting other elements into a structure from the Materials Project or the Crystallography Open Database and relaxing it with the learned potential PET-OMat", "space_group": "Cmcm", "cell": {"a": 4.449, "b": 14.887, "c": 11.395}, "sites": [["Ag", "4c", 0, 0.4737, 0.25], ["Sr", "4c", 0, 0.7618, 0.25], ["Y", "4a", 0, 0, 0], ["Te", "4c", 0, 0.0903, 0.25], ["Te", "8f", 0, 0.3587, 0.056]]}}, "values": {"formation_energy_eV_per_atom": -1.42, "energy_above_hull_meV_per_atom": 11, "cohesive_energy_eV_per_atom": 4.25, "band_gap_eV": 1.1, "gap_is_direct": false, "least_direct_gap_eV": 1.33, "density_g_per_cm3": 6.04, "volume_Å3_per_atom": 30.57, "magnetic_order": "none", "formation_energy_with_spin_orbit_eV_per_atom": -1.412, "band_gap_with_spin_orbit_eV": 0.85, "least_direct_gap_with_spin_orbit_eV": 1.14, "dimensions_of_bonding": 3, "is_polar": false, "nearest_neighbours_Å": {"Ag–Te": 2.77, "Y–Te": 3.1, "Sr–Te": 3.33}, "neighbours": {"Ag": "4 Te (2 at 2.77 and 2 at 2.80 Å) and 4 Y at 3.62 Å [AgTe₄ tetrahedron, angles 104 to 112°]", "Sr": "8 Te (2 at 3.33, 4 at 3.43 and 2 at 3.87 Å) and 2 Ag at 3.81 Å", "Y": "6 Te (4 at 3.10 and 2 at 3.13 Å) and 4 Ag at 3.62 Å [YTe₆ octahedron, angles 84 to 96°]", "Te1": "2 Ag at 2.80 Å (104° apart), 2 Y at 3.13 Å and 2 Sr at 3.33 Å", "Te2": "1 Ag at 2.77 Å, 2 Y at 3.10 Å and 3 Sr (2 at 3.43 and 1 at 3.87 Å)"}, "lowest_mixture_of_other_formulas": [{"formula": "SrY2Te4", "space_group": "Pnma", "share_of_atoms": 0.583, "formation_energy_eV_per_atom": -1.789, "structure_is_by_analogy": true}, {"formula": "Ag2Te", "space_group": "P2_1/c", "share_of_atoms": 0.25, "formation_energy_eV_per_atom": -0.081, "structure_is_from": "the Materials Project"}, {"formula": "SrTe", "space_group": "Fm-3m", "share_of_atoms": 0.167, "formation_energy_eV_per_atom": -2.04, "structure_is_from": "the Materials Project"}], "energy_above_that_mixture_meV_per_atom": -17}, "notes_on_the_results": {"notes": ["A learned potential took the relaxation's first steps, and DFT finished it. Its relaxation looked for no distortion of lower symmetry, except any that an order of spins or orbitals brings. A separate calculation of its harmonic phonons, in the same method, gave an imaginary mode. That may mean that the crystal would distort at 0 K. These values are for the structure as given.", "Through its 4 Te, Ag shares edges with 3 Sr and 4 Y, and corners with 2 Ag (Ag–Te–Ag 104°) and 4 Sr. Through its 8 Te, Sr shares faces with 2 Sr, edges with 3 Ag, 4 Sr and 6 Y, and corners with 4 Ag and 4 Y. Through its 6 Te, Y shares edges with 4 Ag, 6 Sr and 2 Y, and corners with 4 Sr and 2 Y (Y–Te–Y 131°).", "The formation energy is relative to fcc Ag, fcc Sr (ferromagnetic in r²SCAN+rVV10, unlike the real metal; the moments lower that metal by about 8 meV per Sr atom), hcp Y (ferromagnetic in r²SCAN+rVV10, unlike the real metal; the moments lower that metal by about 40 meV per Y atom) and trigonal Te.", "The crystal lies 11 meV per atom above another structure of this formula, one from OQMD in space group Pnma. That structure has a formation energy of −1.431 eV per atom and 31.0 Å³ per atom, and is listed with 24 atoms in its primitive cell. On its own mesh of k-points, that structure's gap is 1.1 eV in r²SCAN+rVV10.", "No moments survive from a start with parallel spins.", "The band gap is indirect, from Γ to the zone-boundary point k = (0, 1, 0). The least direct gap lies at the zone-boundary point k = (0, 1, 0). Here k is in the reciprocal axes of the conventional cell."]}, "run_times": {"relaxation_and_ground_state": ["The learned potential PET-MAD, first guess at the structure, which DFT may not use (12 atoms): 10 s on 4 vCPUs (Intel Xeon).", "r²SCAN+rVV10 single point, 3 runs (12 atoms): from 11 s (24 k-points) to 21 s (24 k-points, spin-polarised) on 4 vCPUs (AMD EPYC), summing to 52 s.", "r²SCAN+rVV10 relaxation (12 atoms, 24 k-points, 5 steps): 22 s on 4 vCPUs (AMD EPYC).", "r²SCAN+rVV10 single point with band energies (12 atoms, 24 k-points, bands at 56 k-points): 11 s on 16 vCPUs (AMD EPYC).", "r²SCAN+rVV10 single point with band energies (12 atoms, 24 k-points, bands at 8 k-points): 14 s on 4 vCPUs (AMD EPYC).", "r²SCAN+rVV10+SOC single point with band energies, 2 runs (12 atoms, 24 k-points): 14 s (with a search for the band edges over many further k-points) and 18 s (bands at 11 k-points) on 16 vCPUs (AMD EPYC).", "Together these used 18 vCPU-minutes."]}}